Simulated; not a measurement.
{"formula": "ScRu2Sn", "space_group": "Fm-3m", "property": "relaxed structure and formation energy", "method": {"name": "r²SCAN", "program": "dft", "known_error": "On alloys and other crystals with few anions or none in our tests, it missed measured formation enthalpies by 0.05 eV per atom and volumes by 1.5% on average. Its competing phases and elements may have used any of our builds. Put on one zero, their energies agreed within 0.13 meV per atom in nine of ten, but about one magnetic run in fifty ended in another state."}, "notes": ["A learned potential took the relaxation's first steps, and DFT finished it. No distortion of lower symmetry was looked for, except any that an order of spins or orbitals brings, so the crystal may be unstable against one.", "The values with spin–orbit coupling rest on a further run, with no atom moved. All the others leave it out.", "The hull is built from a list of measured and predicted phases of these elements, in the same method. Most of those were relaxed by a learned potential and then loosely by DFT, which in a few left the potential's cell as it was.", "In our tests the cohesive energies of 22 transition metals missed by 0.4 eV per atom on average, and a compound carries its elements' errors in proportion.", "The states at the Fermi level are averaged over about 0.1 eV.", "The formation energy is relative to hcp Sc (ferromagnetic in r²SCAN, unlike the real metal; the moments lower that metal by about 40 meV per Sc atom), hcp Ru and grey Sn.", "Our list of phases has no other structure of this formula, so none was compared.", "The relaxed crystal is itself among the listed phases, one from the Materials Project.", "r²SCAN puts grey tin, the reference for Sn, about 0.1 eV per atom too far below white tin, the metal (against the real difference in Mehl et al., arXiv:2010.07168). So a metal's formation energy can be about 0.1 eV too high for each Sn atom, as our fit to measured intermetallics also finds, with a wide scatter. That changes its energy above the hull only where elemental Sn is a competing phase."], "structure": {"cell": {"a": 6.381}, "sites": [["Sc", "4a", 0, 0, 0], ["Ru", "8c", 0.25, 0.25, 0.25], ["Sn", "4b", 0.5, 0.5, 0.5]], "relaxed_in": "r²SCAN", "before_relaxation": {"source": "a calculated one from the Materials Project", "space_group": "Fm-3m", "cell": {"a": 6.392}, "sites": [["Sc", "4a", 0, 0, 0], ["Ru", "8c", 0.25, 0.25, 0.25], ["Sn", "4b", 0.5, 0.5, 0.5]]}}, "values": {"formation_energy_eV_per_atom": -0.535, "energy_above_hull_meV_per_atom": 0, "cohesive_energy_eV_per_atom": 5.51, "band_gap_eV": 0.0, "states_at_fermi_level_per_eV_per_atom": 0.9, "unenhanced_sommerfeld_coefficient_mJ_per_K2_per_mol_of_atoms": 2.12, "density_g_per_cm3": 9.35, "volume_Å3_per_atom": 16.24, "magnetic_order": "none", "formation_energy_with_spin_orbit_eV_per_atom": -0.532, "band_gap_with_spin_orbit_eV": 0.0, "states_at_fermi_level_with_spin_orbit_per_eV_per_atom": 0.89, "dimensions_of_bonding": 3, "is_polar": false, "nearest_neighbours_Å": {"Ru–Sn": 2.76, "Sc–Ru": 2.76}, "neighbours": {"Sc": "8 Ru at 2.76 Å and 6 Sn at 3.19 Å", "Ru": "4 Sc at 2.76 Å, 4 Sn at 2.76 Å and 6 Ru at 3.19 Å", "Sn": "8 Ru at 2.76 Å and 6 Sc at 3.19 Å"}, "lowest_mixture_of_other_formulas": [{"formula": "ScRu3Sn2", "space_group": "P-3m1", "share_of_atoms": 0.5, "formation_energy_eV_per_atom": -0.445, "structure_is_by_analogy": true}, {"formula": "Sc2Ru3Sn", "space_group": "P-3m1", "share_of_atoms": 0.5, "formation_energy_eV_per_atom": -0.555, "structure_is_by_analogy": true}], "energy_above_that_mixture_meV_per_atom": -35}, "notes_on_the_results": {"notes": ["No lower state came from starting with parallel or opposed spins."]}, "run_times": {"relaxation_and_ground_state": ["The learned potential PET-MAD, first guess at the structure, which DFT may not use (4 atoms): 13 s on 4 vCPUs (AMD EPYC).", "r²SCAN single point, 15 runs: from 4 s (4 atoms, 8×8×8 k-mesh, light settings) to 12 s (8 atoms, 256 k-points, spin-polarised, light settings) on 4 vCPUs (AMD EPYC), summing to 2.1 min.", "r²SCAN relaxation, 2 runs (4 atoms, 4 steps): 7 s (8×8×8 k-mesh) and 13 s (15×15×15 k-mesh) on 4 vCPUs (AMD EPYC).", "r²SCAN single point with band energies (4 atoms, 9×9×9 k-mesh, bands at 132 k-points): 5 s on 4 vCPUs (AMD EPYC).", "r²SCAN single point with density of states (4 atoms, 13×13×13 k-mesh): 9 s on 4 vCPUs (AMD EPYC).", "r²SCAN+SOC single point with density of states (4 atoms, 13×13×13 k-mesh): 12 s on 16 vCPUs (Intel Xeon).", "Together these used 15 vCPU-minutes."]}}